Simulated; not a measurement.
{"material": "Ni₃Si on O-terminated diamond(111)", "family": "contacts to diamond", "design": {"semiconductor": "diamond", "face": "(111)", "contact": "Ni3Si", "termination": "O"}, "name": "Ni₃Si on O-terminated diamond(111)", "semiconductor": "diamond", "semiconductor_face": "(111)", "contact": "Ni3Si", "contact_structure": "Cu₃Au type", "contact_space_group": "Pm-3m", "spin": "none, so any magnetic order is left out", "terminating_element": "O", "segregated_element": null, "method": "Periodic cells of alternating semiconductor and contact, each with two interfaces and its own orientation of the contact, which takes the strain. The learned potential PET-MAD chose each cell's endings and arrangement. Our DFT code then relaxed all but the semiconductor's middle in r²SCAN (PAW, 480 eV). A barrier joins r²SCAN's Fermi level to the bulk's HSE06 band edges through the electrostatic potential in that middle, with spin–orbit coupling in the valence edge. It and the interface energy are means of the cell's two interfaces. The interface energy is against the bulk semiconductor and the strained contact, whose strain energy is the learned potential's, at the chemical potentials given, which are in the middle of any range that is left free, and against the pure element for any added atoms. That with no reservoir has each cell at the potentials that favour it least, of those that the two crystals allow. A relaxation has settled once its forces are under 0.12 eV/Å and the next step promises under 0.03 eV, or once they are under 0.35 eV/Å and two steps have gained under 0.03 eV.", "check_against_measurements": {"summary": "This method failed its comparison with measurements on such contacts. Against published hole barriers of 38 contacts on bare or terminated diamond, it was 0.62 eV off (root mean square), and 0.31 eV too high on average. The difference between two contacts or terminations was 0.66 eV off, which ties with the 0.67 eV of predicting none. Compounds and interface energies are unchecked. That comparison came before terminated faces were made to keep their order, and a rerun of most of those cases was no better. The calculated gap is 5.30 eV, against a measured 5.47 (as quoted by Baumann and Nemanich, Journal of Applied Physics 83, 2072, 1998). So these values are this method's, and aren't known to be a real contact's.", "properties": {}}, "notes": ["the interface energy includes the added atoms' binding, against their own gas or crystal, so it can be negative", "every interface is clean and at 0 K; the search lets the outer 3 to 4 Å of each crystal mix, which for a reactive metal can take up most or all of the contact, as that may be only 11 Å thick", "the search is short and can miss the lowest arrangement, and the barriers have no image lowering or band bending", "the k-mesh is shifted to leave out the zone's centre, so states at a band's very edge aren't sampled; a negative barrier means that the Fermi level lies in the band, and its size is rough", "VASP supplied the band edges' small steps from the k-mesh to the true extrema, and the spin–orbit shift", "each face has one terminating atom for each of its outer atoms, and the search favoured arrangements that keep that layer on it under the contact"], "electron_barrier_eV": 4.26, "hole_barrier_eV": 1.04, "hse06_band_gap_eV": 5.3, "interface_energy_J_per_m2": -1.33, "interface_energy_with_no_reservoir_J_per_m2": -0.96, "values_are": "means over the cells", "cells_without_a_result": 0, "barrier_standard_error_eV": 0.37, "barrier_standard_error_is": "from the 0.52 eV by which such a contact's cells usually scatter", "chemical_potentials_against_the_elements_eV": {"C": 0.0, "Ni": -0.29, "Si": -0.87}, "cells": [{"contact_face": "(111)", "contact_strains_percent": [2.8, 2.8], "area_angstrom2": 22.0, "formula": "C72Ni17O8Si7", "electron_barrier_eV": 4.4, "hole_barrier_eV": 0.9, "interface_energy_J_per_m2": -1.43, "k_mesh": [6, 6, 1], "largest_force_eV_per_angstrom": 0.24, "relaxation_settled": true, "thickest_mixed_layer_angstrom": 0.0, "contact_atoms": 24, "contact_atoms_over_3.6_angstrom_from_the_semiconductors": 20, "structure_from_the_learned_potential": {"lattice_angstrom": [[5.035, 0.0, 0.0], [-2.518, 4.361, 0.0], [-0.092, -2.112, 34.203]], "species": ["Si", "Ni", "Ni", "Ni", "Ni", "Si", "O", "O", "O", "O", "C", "C", "C", "C", "C", "C", "C", "C", "C", "C", "C", "C", "C", "C", "C", "C", "C", "C", "C", "C", "C", "C", "C", "C", "C", "C", "C", "C", "C", "C", "C", "C", "C", "C", "C", "C", "C", "C", "C", "C", "C", "C", "C", "C", "C", "C", "C", "C", "C", "C", "C", "C", "C", "C", "C", "C", "C", "C", "C", "C", "C", "C", "C", "C", "C", "C", "C", "C", "C", "C", "C", "C", "O", "O", "O", "O", "Si", "Ni", "Ni", "Ni", "Ni", "Si", "Si", "Ni", "Ni", "Ni", "Si", "Ni", "Ni", "Ni", "Si", "Ni", "Ni", "Ni"], "cartesian_positions_angstrom": [[1.805, 3.828, -14.334], [0.775, 1.787, -14.254], [-0.653, 3.96, -14.168], [3.353, 1.717, -14.032], [0.074, 0.33, -12.519], [3.691, 2.221, -11.847], [2.364, 3.004, -11.261], [1.242, 0.78, -11.142], [3.608, 0.795, -11.006], [-0.188, 3.008, -11.007], [1.906, 3.257, -9.972], [0.687, 1.06, -9.968], [0.504, 2.607, -9.904], [4.305, 0.431, -9.884], [2.484, 2.926, -8.529], [1.226, 0.753, -8.515], [3.818, 0.708, -8.445], [0.034, 2.89, -8.45], [-1.265, 3.641, -8.062], [2.515, 1.459, -8.062], [0.005, 1.458, -7.876], [1.261, 3.632, -7.883], [-1.266, 3.632, -6.452], [2.514, 1.455, -6.45], [0.0, 1.453, -6.383], [1.262, 3.63, -6.388], [-1.269, 2.183, -5.914], [2.509, 0.001, -5.923], [-2.513, 4.356, -5.895], [1.264, 2.176, -5.894], [3.771, 2.183, -4.366], [2.511, 0.003, -4.37], [-2.514, 4.358, -4.361], [1.263, 2.178, -4.36], [1.259, 0.727, -3.848], [-0.001, 2.908, -3.857], [3.774, 0.727, -3.857], [2.518, 2.906, -3.846], [1.259, 0.727, -2.313], [0.0, 2.907, -2.313], [3.777, 0.727, -2.313], [2.518, 2.907, -2.313], [2.518, 1.454, -1.799], [1.259, 3.634, -1.799], [0.0, 1.454, -1.799], [-1.259, 3.634, -1.799], [2.518, 1.454, -0.257], [1.259, 3.634, -0.257], [0.0, 1.454, -0.257], [-1.259, 3.634, -0.257], [-1.259, 2.18, 0.257], [-2.518, 4.361, 0.257], [1.259, 2.18, 0.257], [0.0, 4.361, 0.257], [-1.259, 2.18, 1.799], [-2.518, 4.361, 1.799], [1.259, 2.18, 1.799], [0.0, 4.361, 1.799], [0.0, 2.907, 2.313], [1.259, 0.727, 2.313], [2.518, 2.907, 2.313], [3.777, 0.727, 2.313], [0.002, 2.899, 3.844], [1.26, 0.733, 3.865], [2.52, 2.899, 3.843], [3.778, 0.729, 3.863], [1.261, 3.63, 4.337], [-1.258, 3.632, 4.336], [2.519, 1.452, 4.397], [0.0, 1.453, 4.395], [1.263, 3.628, 5.827], [-1.258, 3.633, 5.833], [0.002, 1.46, 6.007], [2.523, 1.462, 6.009], [2.518, 4.324, 6.403], [0.005, 4.322, 6.402], [1.263, 2.217, 6.462], [-1.256, 2.214, 6.473], [0.006, 3.745, 7.84], [2.514, 3.77, 7.86], [1.266, 2.832, 7.914], [-1.262, 2.874, 7.912], [1.301, 2.185, 9.071], [-0.001, 0.174, 8.984], [2.501, 0.128, 8.989], [-1.257, 2.329, 9.188], [3.778, 0.802, 9.8], [0.314, 2.952, 10.457], [3.182, 0.898, 11.977], [0.606, 1.086, 12.132], [1.927, 3.146, 12.185], [-0.813, 3.269, 12.276], [1.839, 1.746, 14.07], [-1.99, 3.996, 14.165], [0.536, 3.962, 14.096], [-0.761, 1.778, 14.082], [4.305, 0.32, 16.074], [0.587, 2.486, 16.016], [3.105, 2.474, 16.108], [1.819, 0.301, 16.098], [-0.672, 3.229, 18.076], [3.019, 1.0, 18.086], [0.475, 1.089, 17.993], [1.807, 3.234, 18.023]]}, "structure_relaxed_in_r2scan": {"lattice_angstrom": [[5.035, 0.0, 0.0], [-2.518, 4.361, 0.0], [-0.229, -2.215, 34.309]], "species": ["Si", "Ni", "Ni", "Ni", "Ni", "Si", "O", "O", "O", "O", "C", "C", "C", "C", "C", "C", "C", "C", "C", "C", "C", "C", "C", "C", "C", "C", "C", "C", "C", "C", "C", "C", "C", "C", "C", "C", "C", "C", "C", "C", "C", "C", "C", "C", "C", "C", "C", "C", "C", "C", "C", "C", "C", "C", "C", "C", "C", "C", "C", "C", "C", "C", "C", "C", "C", "C", "C", "C", "C", "C", "C", "C", "C", "C", "C", "C", "C", "C", "C", "C", "C", "C", "O", "O", "O", "O", "Si", "Ni", "Ni", "Ni", "Ni", "Si", "Si", "Ni", "Ni", "Ni", "Si", "Ni", "Ni", "Ni", "Si", "Ni", "Ni", "Ni"], "cartesian_positions_angstrom": [[1.979, 3.776, -14.393], [0.949, 1.753, -14.333], [-0.442, 3.956, -14.208], [3.538, 1.722, -14.036], [0.086, 0.417, -12.59], [3.642, 2.206, -11.826], [2.31, 3.067, -11.314], [1.182, 0.853, -11.198], [3.472, 0.877, -10.87], [-0.267, 3.05, -10.964], [1.885, 3.278, -9.997], [0.666, 1.073, -9.993], [0.477, 2.642, -9.911], [4.268, 0.456, -9.87], [2.485, 2.927, -8.551], [1.229, 0.752, -8.534], [3.814, 0.706, -8.436], [0.026, 2.896, -8.451], [-1.268, 3.645, -8.072], [2.513, 1.458, -8.072], [0.004, 1.46, -7.879], [1.26, 3.632, -7.88], [-1.261, 3.636, -6.459], [2.517, 1.455, -6.459], [0.006, 1.453, -6.387], [1.264, 3.629, -6.388], [-1.264, 2.185, -5.926], [2.513, 0.002, -5.922], [-2.509, 4.356, -5.899], [1.269, 2.175, -5.897], [3.77, 2.184, -4.376], [2.513, 0.004, -4.37], [-2.512, 4.359, -4.365], [1.266, 2.178, -4.364], [1.26, 0.727, -3.85], [-0.001, 2.906, -3.861], [3.776, 0.729, -3.861], [2.519, 2.908, -3.848], [1.259, 0.727, -2.313], [0.0, 2.907, -2.313], [3.777, 0.727, -2.313], [2.518, 2.907, -2.313], [2.518, 1.454, -1.799], [1.259, 3.634, -1.799], [0.0, 1.454, -1.799], [-1.259, 3.634, -1.799], [2.518, 1.454, -0.257], [1.259, 3.634, -0.257], [0.0, 1.454, -0.257], [-1.259, 3.634, -0.257], [-1.259, 2.18, 0.257], [-2.518, 4.361, 0.257], [1.259, 2.18, 0.257], [0.0, 4.361, 0.257], [-1.259, 2.18, 1.799], [-2.518, 4.361, 1.799], [1.259, 2.18, 1.799], [0.0, 4.361, 1.799], [0.0, 2.907, 2.313], [1.259, 0.727, 2.313], [2.518, 2.907, 2.313], [3.777, 0.727, 2.313], [0.004, 2.903, 3.845], [1.26, 0.732, 3.868], [2.518, 2.904, 3.842], [3.778, 0.737, 3.868], [1.263, 3.635, 4.332], [-1.259, 3.629, 4.339], [2.52, 1.462, 4.401], [0.001, 1.459, 4.402], [1.266, 3.639, 5.824], [-1.257, 3.64, 5.83], [0.004, 1.471, 6.019], [2.52, 1.469, 6.017], [2.518, 4.338, 6.4], [0.006, 4.328, 6.381], [1.265, 2.225, 6.48], [-1.256, 2.226, 6.499], [0.012, 3.814, 7.815], [2.527, 3.824, 7.86], [1.259, 2.875, 7.941], [-1.252, 2.922, 7.948], [1.318, 2.329, 9.148], [-0.012, 0.31, 8.913], [2.501, 0.361, 8.803], [-1.228, 2.449, 9.262], [3.728, 0.865, 9.773], [0.396, 3.051, 10.556], [3.283, 0.762, 11.984], [0.712, 0.937, 12.202], [1.987, 3.008, 12.288], [-0.788, 3.113, 12.358], [1.898, 1.583, 14.14], [-1.946, 3.862, 14.271], [0.577, 3.841, 14.135], [-0.711, 1.64, 14.115], [4.339, 0.172, 16.137], [0.694, 2.323, 16.035], [3.212, 2.314, 16.193], [1.905, 0.138, 16.186], [-0.616, 3.079, 18.144], [3.062, 0.86, 18.187], [0.51, 0.96, 18.027], [1.844, 3.099, 18.081]]}}, {"contact_face": "(111)", "contact_strains_percent": [2.8, 2.8], "area_angstrom2": 22.0, "formula": "C64Ni18O8Si7", "electron_barrier_eV": 4.11, "hole_barrier_eV": 1.18, "interface_energy_J_per_m2": -1.22, "rough_electron_barriers_at_the_semiconductors_upper_and_lower_faces_from_the_field_in_its_middle_eV": [4.3, 3.93], "k_mesh": [6, 6, 1], "largest_force_eV_per_angstrom": 0.209, "relaxation_settled": true, "thickest_mixed_layer_angstrom": 0.0, "contact_atoms": 25, "contact_atoms_over_3.6_angstrom_from_the_semiconductors": 20, "structure_from_the_learned_potential": {"lattice_angstrom": [[5.035, 0.0, 0.0], [-2.518, 4.361, 0.0], [-1.558, 1.11, 32.129]], "species": ["Ni", "Ni", "Si", "Ni", "Si", "Ni", "Ni", "O", "O", "O", "O", "C", "C", "C", "C", "C", "C", "C", "C", "C", "C", "C", "C", "C", "C", "C", "C", "C", "C", "C", "C", "C", "C", "C", "C", "C", "C", "C", "C", "C", "C", "C", "C", "C", "C", "C", "C", "C", "C", "C", "C", "C", "C", "C", "C", "C", "C", "C", "C", "C", "C", "C", "C", "C", "C", "C", "C", "C", "C", "C", "C", "C", "C", "C", "C", "O", "O", "O", "O", "Si", "Ni", "Ni", "Ni", "Si", "Ni", "Ni", "Ni", "Ni", "Si", "Ni", "Ni", "Ni", "Si", "Ni", "Ni", "Ni", "Si"], "cartesian_positions_angstrom": [[-0.161, 2.988, -12.199], [3.608, 0.864, -12.218], [2.37, 2.989, -12.169], [1.086, 0.816, -12.11], [2.367, 0.083, -10.35], [1.139, 2.36, -10.246], [4.8, 0.018, -10.258], [2.73, 1.304, -9.232], [-1.021, 3.534, -9.217], [0.265, 1.296, -8.925], [1.652, 3.411, -8.733], [3.168, 1.073, -7.93], [-0.604, 3.272, -7.912], [-0.468, 1.732, -7.88], [0.809, 3.898, -7.806], [2.565, 1.432, -6.454], [-1.22, 3.612, -6.436], [-0.02, 1.472, -6.429], [1.23, 3.652, -6.39], [-2.514, 4.364, -5.98], [1.27, 2.175, -5.981], [3.78, 2.178, -5.851], [-0.002, 4.369, -5.838], [-2.507, 4.36, -4.384], [1.265, 2.178, -4.385], [3.778, 2.182, -4.347], [2.514, 0.005, -4.339], [1.258, 0.731, -3.85], [0.003, 2.906, -3.846], [3.784, 0.727, -3.85], [2.52, 2.907, -3.859], [1.259, 0.727, -2.313], [0.0, 2.907, -2.313], [3.777, 0.727, -2.313], [2.518, 2.907, -2.313], [2.518, 1.454, -1.799], [1.259, 3.634, -1.799], [0.0, 1.454, -1.799], [-1.259, 3.634, -1.799], [2.518, 1.454, -0.257], [1.259, 3.634, -0.257], [0.0, 1.454, -0.257], [-1.259, 3.634, -0.257], [-1.259, 2.18, 0.257], [-2.518, 4.361, 0.257], [1.259, 2.18, 0.257], [0.0, 4.361, 0.257], [-1.259, 2.18, 1.799], [-2.518, 4.361, 1.799], [1.259, 2.18, 1.799], [0.0, 4.361, 1.799], [0.0, 2.907, 2.313], [1.259, 0.727, 2.313], [2.518, 2.907, 2.313], [3.777, 0.727, 2.313], [-0.005, 2.902, 3.845], [1.25, 0.733, 3.854], [2.512, 2.904, 3.844], [3.772, 0.731, 3.866], [-1.262, 3.636, 4.332], [1.254, 3.63, 4.341], [2.508, 1.453, 4.397], [-0.004, 1.452, 4.398], [-1.268, 3.637, 5.827], [1.253, 3.632, 5.839], [2.509, 1.455, 6.005], [-0.01, 1.458, 6.001], [-0.006, 4.316, 6.416], [2.511, 4.322, 6.412], [-1.268, 2.224, 6.436], [1.252, 2.212, 6.466], [-0.023, 3.703, 7.861], [-1.274, 2.786, 7.867], [2.515, 3.725, 7.871], [1.252, 2.835, 7.908], [3.738, 2.042, 8.957], [0.003, 0.066, 9.043], [2.5, 0.009, 9.076], [1.259, 2.243, 9.162], [1.232, 0.765, 9.85], [-0.443, 2.808, 10.413], [4.584, 0.708, 11.931], [1.994, 0.486, 11.984], [3.252, 2.631, 12.125], [0.986, 2.814, 12.235], [2.068, 1.811, 14.119], [-1.843, 4.074, 13.967], [-0.445, 1.959, 14.046], [0.794, 4.183, 14.044], [-0.491, 3.463, 15.957], [3.372, 1.238, 16.049], [2.027, 3.372, 16.015], [0.768, 1.208, 16.022], [4.55, 0.462, 18.011], [0.723, 2.67, 17.968], [2.037, 0.508, 17.953], [3.309, 2.68, 17.964]]}, "structure_relaxed_in_r2scan": {"lattice_angstrom": [[5.035, 0.0, 0.0], [-2.518, 4.361, 0.0], [-1.733, 1.225, 32.164]], "species": ["Ni", "Ni", "Si", "Ni", "Si", "Ni", "Ni", "O", "O", "O", "O", "C", "C", "C", "C", "C", "C", "C", "C", "C", "C", "C", "C", "C", "C", "C", "C", "C", "C", "C", "C", "C", "C", "C", "C", "C", "C", "C", "C", "C", "C", "C", "C", "C", "C", "C", "C", "C", "C", "C", "C", "C", "C", "C", "C", "C", "C", "C", "C", "C", "C", "C", "C", "C", "C", "C", "C", "C", "C", "C", "C", "C", "C", "C", "C", "O", "O", "O", "O", "Si", "Ni", "Ni", "Ni", "Si", "Ni", "Ni", "Ni", "Ni", "Si", "Ni", "Ni", "Ni", "Si", "Ni", "Ni", "Ni", "Si"], "cartesian_positions_angstrom": [[-0.06, 2.929, -12.205], [3.697, 0.831, -12.252], [2.421, 2.943, -12.209], [1.168, 0.755, -12.069], [2.469, 0.027, -10.376], [1.218, 2.344, -10.212], [4.843, -0.037, -10.216], [2.742, 1.28, -9.245], [-0.994, 3.527, -9.244], [0.287, 1.285, -8.916], [1.669, 3.401, -8.72], [3.167, 1.069, -7.937], [-0.601, 3.266, -7.935], [-0.457, 1.718, -7.885], [0.818, 3.889, -7.803], [2.557, 1.429, -6.455], [-1.221, 3.614, -6.452], [-0.018, 1.467, -6.438], [1.229, 3.65, -6.392], [-2.513, 4.36, -5.987], [1.267, 2.174, -5.986], [3.778, 2.18, -5.863], [-0.009, 4.366, -5.837], [-2.508, 4.356, -4.392], [1.267, 2.175, -4.391], [3.774, 2.182, -4.355], [2.513, 0.003, -4.339], [1.256, 0.728, -3.855], [0.003, 2.903, -3.852], [3.783, 0.726, -3.853], [2.519, 2.906, -3.861], [1.259, 0.727, -2.313], [0.0, 2.907, -2.313], [3.777, 0.727, -2.313], [2.518, 2.907, -2.313], [2.518, 1.454, -1.799], [1.259, 3.634, -1.799], [0.0, 1.454, -1.799], [-1.259, 3.634, -1.799], [2.518, 1.454, -0.257], [1.259, 3.634, -0.257], [0.0, 1.454, -0.257], [-1.259, 3.634, -0.257], [-1.259, 2.18, 0.257], [-2.518, 4.361, 0.257], [1.259, 2.18, 0.257], [0.0, 4.361, 0.257], [-1.259, 2.18, 1.799], [-2.518, 4.361, 1.799], [1.259, 2.18, 1.799], [0.0, 4.361, 1.799], [0.0, 2.907, 2.313], [1.259, 0.727, 2.313], [2.518, 2.907, 2.313], [3.777, 0.727, 2.313], [0.004, 2.902, 3.846], [1.262, 0.731, 3.862], [2.52, 2.903, 3.846], [3.78, 0.73, 3.867], [-1.255, 3.634, 4.333], [1.262, 3.63, 4.342], [2.518, 1.454, 4.398], [0.006, 1.454, 4.398], [-1.26, 3.637, 5.822], [1.262, 3.638, 5.839], [2.52, 1.457, 6.005], [0.004, 1.46, 6.004], [-0.0, 4.323, 6.41], [2.522, 4.329, 6.407], [-1.258, 2.219, 6.452], [1.264, 2.214, 6.481], [-0.008, 3.741, 7.857], [-1.258, 2.809, 7.887], [2.517, 3.759, 7.868], [1.262, 2.854, 7.919], [3.736, 2.132, 9.017], [0.01, 0.138, 8.997], [2.511, 0.097, 9.019], [1.256, 2.306, 9.193], [1.256, 0.794, 9.846], [-0.416, 2.831, 10.465], [4.546, 0.796, 11.918], [1.932, 0.542, 12.003], [3.209, 2.659, 12.147], [0.975, 2.892, 12.302], [1.96, 1.816, 14.193], [-1.999, 4.091, 13.955], [-0.54, 2.014, 14.053], [0.686, 4.253, 14.062], [-0.589, 3.569, 15.936], [3.327, 1.31, 16.096], [1.926, 3.423, 16.068], [0.651, 1.267, 16.051], [4.439, 0.506, 18.084], [0.561, 2.73, 17.995], [1.923, 0.59, 17.952], [3.202, 2.752, 17.963]]}}], "notes_on_the_results": {"notes": ["the search could add or remove atoms at the chemical potentials given, as if from a reservoir, and the interface energy includes what that gained; had the two crystals been their only source, with pure elements left over, the same cells would give −0.96 J/m², or less if those elements reacted in turn"]}, "run_times": ["structure search with the learned potential PET-MAD, 2 runs (97 to 104 atoms): 739 to 1,056 s each on 16 vCPUs (AMD EPYC, Intel Xeon).", "r²SCAN relaxation in our DFT code, 2 runs (97 to 104 atoms): 226 to 371 s each on 16 vCPUs (AMD EPYC, Intel Xeon).", "r²SCAN single point in our DFT code, 2 runs (97 to 104 atoms): 541 to 548 s each on 16 vCPUs (Intel Xeon)."]}